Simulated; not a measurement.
{"formula": "Ba2VO4", "space_group": "P2_1/c", "property": "electronic permittivity and Born charges", "method": {"name": "HSE06 perturbation theory, with the ions held, on the structure from r²SCAN+U (U = 1 eV on V), in its magnetic order", "program": "dft", "known_error": "In our tests of HSE06 on 15 magnetic insulators, beside four in which it gave no value or didn't finish, the electronic permittivity was typically 6% from the measured one, and no crystal's mean error was much over 10%, except in two compounds of Eu, whose values were 20 and 51% too high."}, "notes": ["The indices and the reflectance, at normal incidence, hold well below the gap and above the vibrations, and the polarisability is by Clausius and Mossotti's relation. A single permittivity is a mean over directions, and the single index and the reflectance follow from the mean electronic permittivity. The principal indices are listed lowest first, and the birefringence is their spread.", "Tensors have x along a and y in the plane of a and b, and a Born tensor is that of the atom at its site's listed position, with a row for each direction of the field. An element's sites are numbered in the structure's order.", "The structure's stability wasn't tested in HSE06.", "The remaining notes are on the crystal's structure and ground state.", "r²SCAN+U can choose the wrong magnetic order, or give one to a crystal that really has none.", "A U can give moments to a compound with one d electron that really has none, as it does the metal SrVO₃, and VO₂, whose ions really pair."], "caution": "Some of these results are doubtful; see the notes after them.", "values": {"electronic_permittivity": 3.69, "refractive_index": 1.92, "principal_refractive_indices": [1.888, 1.937, 1.941], "birefringence": 0.053, "reflectance_below_the_gap": 0.1, "electronic_polarisability_Å3_per_formula_unit": 13.7, "electronic_permittivity_tensor": [[3.74, 0, 0.03], [0, 3.77, 0], [0.03, 0, 3.57]], "born_charges_e": [{"site": "Ba1", "mean": 2.89, "tensor": [[2.88, -0.16, -0.1], [0.11, 2.7, -0.01], [0.05, -0.17, 3.09]]}, {"site": "Ba2", "mean": 2.74, "tensor": [[2.72, 0.06, 0.1], [0.02, 3.14, -0.01], [-0.08, 0.09, 2.37]]}, {"site": "V", "mean": 3.62, "tensor": [[3.97, 0.04, 0.07], [0.03, 3.82, 0.01], [0.18, 0.08, 3.07]]}, {"site": "O1", "mean": -2.33, "tensor": [[-3.1, -0.65, 0.47], [-0.69, -2.09, 0.36], [0.58, 0.34, -1.78]]}, {"site": "O2", "mean": -2.28, "tensor": [[-1.81, 0.18, 0.23], [0.15, -2.06, -0.56], [0.19, -0.62, -2.97]]}, {"site": "O3", "mean": -2.3, "tensor": [[-1.54, 0.29, 0.1], [0.37, -3.82, 0.14], [0.07, 0.23, -1.54]]}, {"site": "O4", "mean": -2.35, "tensor": [[-3.11, -0.23, -0.87], [-0.26, -1.7, -0.33], [-0.99, -0.11, -2.24]]}]}, "structure": {"cell": {"a": 6.129, "b": 7.69, "c": 11.643, "beta": 117.85}, "sites": [["Ba", "4e", 0.0266, 0.0043, 0.3029], ["Ba", "4e", 0.3154, 0.6564, 0.575], ["V", "4e", 0.3401, 0.2193, 0.5816], ["O", "4e", 0.1421, 0.178, 0.1353], ["O", "4e", 0.2467, 0.1739, 0.9268], ["O", "4e", 0.2905, 0.5078, 0.0825], ["O", "4e", 0.3358, 0.7407, 0.3316]], "relaxed_in": "r²SCAN+U (U = 1 eV on V)", "starting_structure": "a guess, made by putting other elements into another crystal's structure, and relaxing or resizing it with learned potentials"}, "ground_state": {"method": "r²SCAN+U", "program": "dft", "energy_above_hull_meV_per_atom": 0, "magnetic_order": "antiferromagnetic", "kind_of_order_is_decided_in_this_method": false}, "notes_on_the_results": {"notes": ["Where the gap without exact exchange is narrow or closed, as it is here, HSE06's electronic permittivity can be far off.", "The remaining notes are on the crystal's structure and ground state.", "The crystal's relaxation began in space group Pna2_1 with 28 atoms in the primitive cell, and didn't keep that symmetry.", "The lowest calculated mixture of competing phases rests on the fitted energy of V, with which that metal's compounds are usually off by 0.1 eV for each of its atoms, and seldom by over 0.3. Alloys and other metal-rich compounds of V are left out in r²SCAN+U, and one of them might lower the mixture.", "The magnetic order is undecided, since the lowest states are too close to rank with confidence.", "The gap depends on the order: in r²SCAN+U and on the same k-points, another state, with a net moment of 1.0 μB per formula unit, has a gap that is 0.13 eV narrower."]}, "run_times": {"this_property": ["HSE06 single point (28 atoms, 24 k-points, spin-polarised): 13 min on 16 vCPUs (AMD EPYC).", "HSE06 DFPT permittivity and Born charges with their ground state (28 atoms, 24 k-points, further k-points of its own for the field's response, spin-polarised): 31 min on 32 vCPUs (Intel Xeon).", "Together these used 20 vCPU-hours."]}}